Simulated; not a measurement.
{"formula": "Y2CuInS4", "space_group": "Cmcm", "property": "elastic stiffness", "method": {"name": "r²SCAN, from the stresses under strains of about 1% with the atoms relaxed, at 0 K", "program": "dft", "known_error": "In our tests of r²SCAN on semiconductors and insulators without moments, the bulk modulus was typically 6% from the measured one (167 crystals), and the shear modulus 4%, mostly too high (57)."}, "notes": ["The constants are the independent ones, in Voigt's notation, with x along a and y in the plane of a and b.", "The first three moduli are a polycrystal's, as Hill's means of Reuss's and Voigt's bounds, and they give the sound speeds and the Debye temperature. The hydrostatic bulk modulus is a single crystal's, in the limit of zero pressure. The minimum conductivity is Cahill's estimate of what vibrations alone would carry in the same solid fully disordered, at high temperature, and isn't the crystal's.", "An elastically stable crystal can still have unstable vibrations.", "The remaining notes are on the crystal's structure and ground state.", "r²SCAN puts Cu's and Ag's filled d levels too high, so such a compound's gap is typically 0.6 to 1.1 eV too narrow, and can close."], "structure": {"cell": {"a": 3.938, "b": 13.496, "c": 13.704}, "sites": [["Y", "8f", 0, 0.3655, 0.0621], ["Cu", "4c", 0, 0.8344, 0.25], ["In", "4c", 0, 0.1043, 0.25], ["S", "4a", 0, 0, 0], ["S", "4c", 0, 0.4297, 0.25], ["S", "8f", 0, 0.2631, 0.6112]], "relaxed_in": "r²SCAN", "starting_structure": "a calculated one from the Alexandria database"}, "values": {"bulk_modulus_GPa": 57.4, "shear_modulus_GPa": 31.2, "young_modulus_GPa": 79.3, "poisson_ratio": 0.27, "elastically_stable": true, "elastic_constants_GPa": {"C11": 115, "C12": 36.7, "C13": 27.8, "C22": 84.9, "C23": 43.2, "C33": 103, "C44": 24.3, "C55": 30.2, "C66": 41.5}, "density_g_per_cm3": 4.42, "hydrostatic_bulk_modulus_GPa": 57.3, "bulk_modulus_bounds_GPa": [57.3, 57.5], "shear_modulus_bounds_GPa": [30.3, 32.2], "universal_anisotropy_index": 0.31, "bulk_over_shear_modulus": 1.84, "young_moduli_along_x_y_z_GPa": [97.7, 60.9, 79.9], "linear_compressibilities_along_x_y_z_per_TPa": [5.24, 6.72, 5.49], "longitudinal_sound_speed_km_per_s": 4.74, "transverse_sound_speed_km_per_s": 2.66, "mean_sound_speed_km_per_s": 2.96, "debye_temperature_K": 311, "minimum_lattice_thermal_conductivity_W_per_m_K": 0.7}, "ground_state": {"method": "r²SCAN", "program": "dft", "energy_above_hull_meV_per_atom": 50, "magnetic_order": "none"}, "run_times": {"this_property": ["r²SCAN relaxation in a fixed cell for the elastic constants, 7 runs (16 atoms, 225 k-points): from 13 s (1 step) to 44 s (5 steps) on 16 vCPUs (AMD EPYC), summing to 4.0 min.", "r²SCAN single point for the elastic constants (16 atoms, 225 k-points): 11 s on 16 vCPUs (AMD EPYC).", "Together these used 67 vCPU-minutes."]}}